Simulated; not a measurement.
{"material": "Sr on GaP(001)", "family": "semiconductors under one contact", "design": {"semiconductor": "GaP", "face": "(001)", "contact": "Sr"}, "name": "Sr on GaP(001)", "semiconductor": "GaP", "semiconductor_face": "(001)", "contact": "Sr", "contact_structure": "fcc", "contact_space_group": "Fm-3m", "spin": "none, so any magnetic order is left out", "terminating_element": null, "segregated_element": null, "method": "Periodic cells of alternating semiconductor and contact, each with two interfaces and its own orientation of the contact, which takes the strain. The learned potential PET-MAD chose each cell's endings and arrangement. Our DFT code then relaxed all but the semiconductor's middle in r²SCAN (PAW, 480 eV). A barrier joins r²SCAN's Fermi level to the bulk's HSE06 band edges through the electrostatic potential in that middle, with spin–orbit coupling in the valence edge. It and the interface energy are means of the cell's two interfaces. The interface energy is against the bulk semiconductor and the strained contact, whose strain energy is the learned potential's, at the chemical potentials given, which are in the middle of any range that is left free, and against the pure element for any added atoms. That with no reservoir has each cell at the potentials that favour it least, of those that the two crystals allow. A relaxation has settled once its forces are under 0.12 eV/Å and the next step promises under 0.03 eV, or once they are under 0.35 eV/Å and two steps have gained under 0.03 eV.", "check_against_measurements": {"summary": "The calculated electron barriers were compared with 84 published values, for cleanly laid metals and a few silicides on 16 semiconductors, and their difference between two semiconductors under one contact was 0.42 eV off (root mean square), or 0.38 eV without two partly finished cases. Diamond, SiC, GaN and ZnO were then set aside, as their barriers had been 0.6 to 1.2 eV off in separate checks of changing the contact, and on the other eleven it was 0.30 eV off, against 0.58 eV for predicting none, with barriers that were 0.16 eV too low on average, and nearly 0.4 eV on ZnS, ZnTe and CdTe. The difference between two contacts on one III–V crystal was worse than predicting none, and so was that between two nitrides or other such compounds on Si or Ge. On Ge, counting a later comparison, six of the seven contacts that were calculated under 0.35 eV measure 0.49 to 0.60. The ordered alloys, InAs, GaSb, AlSb, AlP, BP, BAs, BeTe, CdSe, the polar faces of CdS, compound contacts on any of these but Si and Ge, hole barriers, interface energies and the effect of changing the face are unchecked.", "properties": {"electron barrier": {"bar": "missed, with an error in a change of 0.42 eV, against a bar of 0.40 and 1.50 for predicting no change, once two partly finished cases are counted", "least_change_taken_as_resolved": "0.45 eV"}}, "failed": {"a barrier's change between two contacts on one III–V crystal": "an error in a change of 0.22 eV, against a bar of 0.40 and 0.17 for predicting no change", "a barrier's change between two nitrides or other such compounds on Si or Ge": "an error in a change of 0.36 eV, against a bar of 0.40 and 0.26 for predicting no change"}}, "notes": ["every interface is clean and at 0 K; the search lets the outer 3 to 4 Å of each crystal mix, which for a reactive metal can take up most or all of the contact, as that may be only 11 Å thick", "the search is short and can miss the lowest arrangement, and the barriers have no image lowering or band bending", "the k-mesh is shifted to leave out the zone's centre, so states at a band's very edge aren't sampled; a negative barrier means that the Fermi level lies in the band, and its size is rough", "VASP supplied the band edges' small steps from the k-mesh to the true extrema, and the spin–orbit shift"], "caution": "Some of these results are doubtful; see the notes after them.", "electron_barrier_eV": 1.34, "hole_barrier_eV": 0.9, "hse06_band_gap_eV": 2.23, "interface_energy_J_per_m2": -2.08, "interface_energy_with_no_reservoir_J_per_m2": -1.85, "values_are": "means over the cells", "cells_without_a_result": 0, "barrier_standard_error_eV": 0.14, "barrier_standard_error_is": "from the 0.14 eV by which such a contact's cells usually scatter", "chemical_potentials_against_the_elements_eV": {"Ga": -0.53, "P": -0.53, "Sr": 0.0}, "cells": [{"contact_face": "(100)", "contact_strains_percent": [-0.1, -0.1], "area_angstrom2": 74.3, "formula": "Ga38P42Sr20", "electron_barrier_eV": 1.34, "hole_barrier_eV": 0.9, "interface_energy_J_per_m2": -2.08, "rough_electron_barriers_at_the_semiconductors_upper_and_lower_faces_from_the_field_in_its_middle_eV": [1.23, 1.44], "depth_of_the_deepest_atom_whose_bonding_differs_from_the_bulks_angstrom": 5.3, "k_mesh": [4, 4, 1], "largest_force_eV_per_angstrom": 0.078, "relaxation_settled": true, "thickest_mixed_layer_angstrom": 5.0, "contact_atoms": 20, "contact_atoms_over_3.6_angstrom_from_the_semiconductors": 0, "structure_from_the_learned_potential": {"lattice_angstrom": [[3.854, 7.707, 0.0], [-7.707, 3.854, 0.0], [2.585, 3.735, 32.777]], "species": ["Ga", "P", "P", "P", "Sr", "Sr", "Sr", "Sr", "Sr", "P", "P", "P", "P", "P", "Ga", "Ga", "Ga", "Ga", "Ga", "Ga", "Ga", "Ga", "P", "P", "P", "P", "P", "Ga", "Ga", "Ga", "Ga", "Ga", "P", "P", "P", "P", "P", "Ga", "Ga", "Ga", "Ga", "Ga", "P", "P", "P", "P", "P", "Ga", "Ga", "Ga", "Ga", "Ga", "P", "P", "P", "P", "P", "Ga", "Ga", "Ga", "Ga", "Ga", "P", "P", "P", "P", "P", "Ga", "Ga", "Ga", "Ga", "Ga", "P", "P", "P", "P", "P", "Ga", "Ga", "Sr", "Sr", "Ga", "Sr", "Ga", "P", "P", "P", "Sr", "Sr", "Sr", "Sr", "P", "Sr", "Sr", "Sr", "Sr", "Sr", "Sr", "Sr", "Sr"], "cartesian_positions_angstrom": [[-1.783, 9.723, -13.853], [-0.001, 4.27, -13.581], [2.38, 7.831, -11.74], [-1.816, 8.634, -11.582], [-0.239, 1.984, -9.376], [-3.414, 6.491, -9.968], [-0.018, 6.049, -10.419], [-3.754, 10.096, -9.606], [-0.186, 9.601, -8.884], [-2.21, 3.978, -9.902], [-5.876, 4.056, -7.624], [1.911, 7.648, -7.574], [-5.814, 7.886, -9.713], [-1.789, 7.204, -7.586], [-1.965, 4.563, -7.608], [0.013, 7.667, -6.094], [-3.875, 3.91, -6.178], [-3.724, 7.675, -6.217], [-0.013, 0.008, -6.126], [-0.037, 3.862, -6.236], [-5.608, 6.539, -7.444], [1.825, 5.178, -7.463], [-3.854, 1.927, -4.769], [-3.854, 5.781, -4.769], [-3.854, 9.634, -4.769], [0.0, 1.927, -4.769], [0.0, 5.781, -4.769], [1.927, 5.781, -3.406], [-1.927, 1.927, -3.406], [-1.927, 5.781, -3.406], [-1.927, 9.634, -3.406], [-5.781, 5.781, -3.406], [1.927, 7.708, -2.044], [-1.927, 3.854, -2.044], [-1.927, 7.708, -2.044], [-5.781, 3.854, -2.044], [1.927, 3.854, -2.044], [-3.854, 7.708, -0.681], [0.0, 0.0, -0.681], [0.0, 3.854, -0.681], [0.0, 7.708, -0.681], [-3.854, 3.854, -0.681], [-3.854, 9.634, 0.681], [0.0, 1.927, 0.681], [0.0, 5.781, 0.681], [0.0, 9.634, 0.681], [-3.854, 5.781, 0.681], [-1.927, 5.781, 2.044], [-1.927, 9.634, 2.044], [-5.781, 5.781, 2.044], [1.927, 5.781, 2.044], [-1.927, 1.927, 2.044], [-1.927, 7.708, 3.406], [-5.781, 3.854, 3.406], [1.927, 3.854, 3.406], [1.927, 7.708, 3.406], [-1.927, 3.854, 3.406], [0.0, 3.854, 4.769], [0.0, 7.708, 4.769], [-3.854, 3.854, 4.769], [-3.854, 7.708, 4.769], [-3.854, 11.561, 4.769], [-0.039, 5.756, 6.126], [0.013, 9.661, 6.124], [-3.852, 5.763, 6.14], [-3.834, 9.639, 6.122], [0.007, 1.928, 6.164], [1.902, 5.758, 7.415], [-1.956, 1.952, 7.503], [-5.746, 5.775, 7.514], [-1.942, 5.794, 7.524], [-1.885, 9.647, 7.478], [1.911, 7.696, 8.789], [1.962, 3.889, 8.916], [-1.961, 7.732, 8.84], [-5.716, 3.832, 8.99], [-1.892, 3.86, 9.131], [-3.9, 3.163, 10.372], [0.004, 7.438, 10.135], [-4.021, 9.748, 10.308], [-0.042, 1.728, 10.276], [0.277, 4.817, 10.367], [-3.519, 6.261, 10.796], [-1.085, 9.001, 11.817], [1.204, 3.606, 12.45], [3.114, 7.678, 13.064], [-3.206, 5.694, 14.188], [-5.575, 4.235, 13.028], [-1.934, 2.864, 13.146], [-3.528, 8.759, 13.799], [0.324, 6.461, 13.158], [-0.491, 9.166, 14.435], [-0.088, 11.408, 16.383], [2.496, 7.862, 16.157], [-1.623, 6.915, 16.432], [1.529, 3.192, 15.541], [-0.031, 6.733, 20.231], [-4.409, 8.803, 19.314], [-1.139, 3.285, 19.061], [-6.054, 4.819, 19.909]]}, "structure_relaxed_in_r2scan": {"lattice_angstrom": [[3.854, 7.707, 0.0], [-7.707, 3.854, 0.0], [2.673, 3.738, 32.921]], "species": ["Ga", "P", "P", "P", "Sr", "Sr", "Sr", "Sr", "Sr", "P", "P", "P", "P", "P", "Ga", "Ga", "Ga", "Ga", "Ga", "Ga", "Ga", "Ga", "P", "P", "P", "P", "P", "Ga", "Ga", "Ga", "Ga", "Ga", "P", "P", "P", "P", "P", "Ga", "Ga", "Ga", "Ga", "Ga", "P", "P", "P", "P", "P", "Ga", "Ga", "Ga", "Ga", "Ga", "P", "P", "P", "P", "P", "Ga", "Ga", "Ga", "Ga", "Ga", "P", "P", "P", "P", "P", "Ga", "Ga", "Ga", "Ga", "Ga", "P", "P", "P", "P", "P", "Ga", "Ga", "Sr", "Sr", "Ga", "Sr", "Ga", "P", "P", "P", "Sr", "Sr", "Sr", "Sr", "P", "Sr", "Sr", "Sr", "Sr", "Sr", "Sr", "Sr", "Sr"], "cartesian_positions_angstrom": [[-1.899, 9.709, -13.793], [-0.085, 4.181, -13.786], [2.304, 7.881, -11.767], [-1.885, 8.619, -11.572], [-0.228, 2.092, -9.419], [-3.466, 6.572, -9.799], [-0.027, 6.3, -10.108], [-3.769, 10.199, -9.7], [-0.175, 9.692, -8.796], [-2.223, 4.061, -9.912], [-5.937, 3.944, -7.604], [1.902, 7.684, -7.617], [-5.864, 8.007, -9.856], [-1.754, 7.195, -7.531], [-1.958, 4.558, -7.589], [0.065, 7.662, -6.096], [-3.89, 3.906, -6.18], [-3.696, 7.7, -6.234], [-0.063, -0.001, -6.131], [0.0, 3.871, -6.243], [-5.599, 6.397, -7.364], [1.955, 5.082, -7.538], [-3.854, 1.927, -4.769], [-3.854, 5.781, -4.769], [-3.854, 9.634, -4.769], [0.0, 1.927, -4.769], [0.0, 5.781, -4.769], [1.927, 5.781, -3.406], [-1.927, 1.927, -3.406], [-1.927, 5.781, -3.406], [-1.927, 9.634, -3.406], [-5.781, 5.781, -3.406], [1.927, 7.708, -2.044], [-1.927, 3.854, -2.044], [-1.927, 7.708, -2.044], [-5.781, 3.854, -2.044], [1.927, 3.854, -2.044], [-3.854, 7.708, -0.681], [0.0, 0.0, -0.681], [0.0, 3.854, -0.681], [0.0, 7.708, -0.681], [-3.854, 3.854, -0.681], [-3.854, 9.634, 0.681], [0.0, 1.927, 0.681], [0.0, 5.781, 0.681], [0.0, 9.634, 0.681], [-3.854, 5.781, 0.681], [-1.927, 5.781, 2.044], [-1.927, 9.634, 2.044], [-5.781, 5.781, 2.044], [1.927, 5.781, 2.044], [-1.927, 1.927, 2.044], [-1.927, 7.708, 3.406], [-5.781, 3.854, 3.406], [1.927, 3.854, 3.406], [1.927, 7.708, 3.406], [-1.927, 3.854, 3.406], [0.0, 3.854, 4.769], [0.0, 7.708, 4.769], [-3.854, 3.854, 4.769], [-3.854, 7.708, 4.769], [-3.854, 11.561, 4.769], [-0.047, 5.767, 6.136], [0.005, 9.663, 6.122], [-3.847, 5.775, 6.151], [-3.817, 9.634, 6.095], [0.023, 1.925, 6.145], [1.932, 5.722, 7.373], [-1.936, 1.98, 7.47], [-5.749, 5.741, 7.531], [-1.953, 5.786, 7.572], [-1.897, 9.692, 7.493], [1.95, 7.68, 8.697], [1.982, 3.865, 8.88], [-1.97, 7.8, 8.878], [-5.735, 3.829, 9.002], [-1.904, 3.851, 9.073], [-3.902, 3.345, 10.489], [0.078, 7.29, 9.999], [-4.119, 9.766, 10.332], [-0.097, 1.692, 10.265], [0.219, 4.744, 10.251], [-3.589, 6.368, 10.887], [-1.193, 8.866, 11.362], [1.042, 3.654, 12.378], [3.144, 7.639, 13.117], [-3.346, 5.763, 14.346], [-5.513, 4.164, 12.967], [-2.021, 2.879, 13.224], [-3.229, 8.81, 13.916], [0.303, 6.578, 13.091], [-0.351, 9.092, 14.939], [-0.203, 11.542, 16.565], [2.364, 7.912, 16.148], [-1.595, 6.837, 16.589], [1.574, 3.209, 15.305], [-0.016, 6.748, 20.407], [-4.639, 8.75, 19.118], [-1.154, 3.231, 19.253], [-6.162, 4.759, 20.197]]}}], "notes_on_the_results": {"notes": ["in cell 1 the two interfaces together are rich in the semiconductor's anions, as the search could choose among a face's endings and add atoms; a real contact with fewer to draw on could have another barrier", "in cell 1 none of the contact's atoms is clear of the semiconductor's, so the Fermi level is the reacted layer's, which needn't be a metal", "in its cell the two crystals have mixed, so the interface isn't abrupt: the barrier there is that of the mixed layer found, and not of the contact's own crystal and face, and the interface energy includes the heat of that reaction, as far as this thin cell and short search let it go", "the search could add or remove atoms at the chemical potentials given, as if from a reservoir, and the interface energy includes what that gained; had the two crystals been their only source, with pure elements left over, the same cells would give −1.85 J/m², or less if those elements reacted in turn", "in cell 1 the thin contact has sheared, changed its structure or lost its order, as most atoms in its middle have left its crystal's sites, and the interface energy includes what that gained"]}, "run_times": ["structure search with the learned potential PET-MAD (100 atoms): 388 s on 16 vCPUs (AMD EPYC).", "r²SCAN relaxation in our DFT code (100 atoms): 116 s on 16 vCPUs (AMD EPYC).", "r²SCAN single point in our DFT code (100 atoms): 344 s on 16 vCPUs (AMD EPYC)."]}